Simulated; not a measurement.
{"material": "AuPb₂ on AlGaSb₂(001)", "family": "metallic compounds on III–V and II–VI semiconductors", "design": {"semiconductor": "AlGaSb2", "face": "(001)", "contact": "AuPb2"}, "name": "AuPb₂ on AlGaSb₂(001)", "semiconductor": "AlGaSb2", "semiconductor_face": "(001)", "contact": "AuPb2", "contact_structure": "relaxed from COD 9009123", "contact_space_group": "I4/mcm", "spin": "none, so any magnetic order is left out", "terminating_element": null, "segregated_element": null, "method": "Periodic cells of alternating semiconductor and contact, each with two interfaces and its own orientation of the contact, which takes the strain. The learned potential PET-MAD chose each cell's endings and arrangement. Our DFT code then relaxed all but the semiconductor's middle in r²SCAN (PAW, 480 eV). A barrier joins r²SCAN's Fermi level to the bulk's HSE06 band edges through the electrostatic potential in that middle, with spin–orbit coupling in the valence edge. It and the interface energy are means of the cell's two interfaces. The interface energy is against the bulk semiconductor and the strained contact, whose strain energy is the learned potential's, at the chemical potentials given, which are in the middle of any range that is left free, and against the pure element for any added atoms. That with no reservoir has each cell at the potentials that favour it least, of those that the two crystals allow with the difference between the two mixed elements held as given. A relaxation has settled once its forces are under 0.12 eV/Å and the next step promises under 0.03 eV, or once they are under 0.35 eV/Å and two steps have gained under 0.03 eV.", "check_against_measurements": {"summary": "This method failed its comparison with measurements on such contacts. Against 47 published barriers of cleanly laid contacts on III–V crystals, nearly all pure metals and two on an antimony-covered face, it was 0.30 eV off (root mean square), and 0.19 eV too low on average. The difference between two contacts on one crystal was 0.22 eV off, which is worse than the 0.17 eV of predicting none, though the difference between two semiconductors under one metal did beat that. These compounds, the ordered alloys and interface energies are unchecked. So these values are this method's, and aren't known to be a real contact's.", "properties": {}}, "notes": ["with one cell, the barrier is that of the arrangement found, and another search could give a different one", "every interface is clean and at 0 K; the search lets the outer 3 to 4 Å of each crystal mix, which for a reactive metal can take up most or all of the contact, as that may be only 11 Å thick", "the search is short and can miss the lowest arrangement, and the barriers have no image lowering or band bending", "the k-mesh is shifted to leave out the zone's centre, so states at a band's very edge aren't sampled; a negative barrier means that the Fermi level lies in the band, and its size is rough", "VASP supplied the band edges' small steps from the k-mesh to the true extrema, and the spin–orbit shift", "the two mixed elements' chemical potentials differ as the energies of formation of AlSb and GaSb do, or as nearly as the contact allows", "AlGaSb₂ is an ordered crystal, which stands for the alloy with equal parts", "a parent compound's calculated gap is 0.2 to 0.4 eV too narrow, so this crystal's is probably narrower than the real alloy's"], "caution": "Some of these results are doubtful; see the notes after them.", "electron_barrier_eV": 0.62, "hole_barrier_eV": 0.22, "hse06_band_gap_eV": 0.85, "interface_energy_J_per_m2": 0.33, "interface_energy_with_no_reservoir_J_per_m2": 0.47, "values_are": "means over the cells", "cells_without_a_result": 0, "barrier_standard_error_eV": 0.14, "barrier_standard_error_is": "from the 0.14 eV by which such a contact's cells usually scatter", "chemical_potentials_against_the_elements_eV": {"Al": -0.3, "Ga": -0.23, "Sb": -0.23, "Au": -0.12, "Pb": -0.06}, "cells": [{"contact_face": "(001)", "contact_strains_percent": [-6.8, -6.9], "area_angstrom2": 95.0, "formula": "Al20Au16Ga20Pb40Sb45", "electron_barrier_eV": 0.62, "hole_barrier_eV": 0.22, "interface_energy_J_per_m2": 0.33, "k_mesh": [4, 4, 1], "largest_force_eV_per_angstrom": 0.063, "relaxation_settled": true, "thickest_mixed_layer_angstrom": 0.0, "contact_atoms": 56, "contact_atoms_over_3.6_angstrom_from_the_semiconductors": 40, "structure_from_the_learned_potential": {"lattice_angstrom": [[4.358, 8.716, 0.0], [-8.716, 4.358, 0.0], [4.349, -0.018, 42.99]], "species": ["Pb", "Pb", "Pb", "Pb", "Pb", "Pb", "Pb", "Pb", "Au", "Au", "Au", "Au", "Pb", "Pb", "Pb", "Pb", "Pb", "Pb", "Pb", "Pb", "Sb", "Sb", "Sb", "Sb", "Sb", "Al", "Al", "Al", "Al", "Al", "Sb", "Sb", "Sb", "Sb", "Sb", "Ga", "Ga", "Ga", "Ga", "Ga", "Sb", "Sb", "Sb", "Sb", "Sb", "Al", "Al", "Al", "Al", "Al", "Sb", "Sb", "Sb", "Sb", "Sb", "Ga", "Ga", "Ga", "Ga", "Ga", "Sb", "Sb", "Sb", "Sb", "Sb", "Al", "Al", "Al", "Al", "Al", "Sb", "Sb", "Sb", "Sb", "Sb", "Ga", "Ga", "Ga", "Ga", "Ga", "Sb", "Sb", "Sb", "Sb", "Sb", "Al", "Al", "Al", "Al", "Al", "Sb", "Sb", "Sb", "Sb", "Sb", "Ga", "Ga", "Ga", "Ga", "Ga", "Sb", "Sb", "Sb", "Sb", "Sb", "Pb", "Pb", "Pb", "Pb", "Pb", "Pb", "Pb", "Pb", "Au", "Au", "Au", "Au", "Pb", "Pb", "Pb", "Pb", "Pb", "Pb", "Pb", "Pb", "Au", "Au", "Au", "Au", "Pb", "Pb", "Pb", "Pb", "Pb", "Pb", "Pb", "Pb", "Au", "Au", "Au", "Au"], "cartesian_positions_angstrom": [[0.282, 6.94, -18.305], [-0.26, 1.784, -18.309], [-4.608, 11.251, -18.226], [0.28, 10.539, -18.207], [-2.595, 4.704, -18.172], [-6.095, 8.372, -18.162], [-2.584, 8.378, -18.062], [-6.112, 4.697, -18.056], [2.203, 8.713, -16.78], [0.008, 4.355, -16.593], [-2.168, 10.89, -16.275], [-4.345, 6.534, -16.208], [1.657, 6.309, -15.114], [-1.642, 2.411, -15.104], [-1.75, 6.086, -14.919], [-4.058, 9.201, -14.85], [-6.948, 6.991, -14.916], [-4.645, 3.874, -14.848], [-0.123, 9.065, -14.356], [-4.225, 12.722, -14.365], [-2.371, 8.719, -12.336], [-6.332, 4.361, -12.338], [2.188, 8.718, -12.35], [-1.462, 4.358, -12.253], [1.465, 4.359, -12.249], [-2.177, 10.898, -10.828], [-6.593, 6.524, -10.786], [-2.121, 6.551, -10.789], [-2.084, 2.142, -10.777], [2.087, 6.578, -10.778], [-4.357, 6.539, -9.296], [-4.334, 2.205, -9.289], [-4.38, 10.87, -9.29], [0.02, 2.118, -9.15], [-0.017, 6.601, -9.151], [-4.363, 4.37, -7.722], [-4.355, 8.706, -7.721], [-0.008, -0.072, -7.676], [-0.001, 4.36, -7.688], [0.007, 8.791, -7.675], [-6.537, 4.358, -6.152], [2.179, 4.358, -6.152], [2.179, 8.716, -6.152], [-2.179, 4.358, -6.152], [-2.179, 8.716, -6.152], [-2.179, 10.896, -4.608], [-6.537, 6.537, -4.608], [2.179, 6.537, -4.608], [-2.179, 2.179, -4.608], [-2.179, 6.537, -4.608], [-4.358, 2.179, -3.064], [-4.358, 6.537, -3.064], [-4.358, 10.896, -3.064], [0.0, 2.179, -3.064], [0.0, 6.537, -3.064], [-4.358, 4.358, -1.532], [-4.358, 8.716, -1.532], [0.0, 0.0, -1.532], [0.0, 4.358, -1.532], [0.0, 8.716, -1.532], [-6.537, 4.358, 0.0], [2.179, 4.358, 0.0], [2.179, 8.716, 0.0], [-2.179, 4.358, 0.0], [-2.179, 8.716, 0.0], [-2.179, 10.896, 1.544], [-6.537, 6.537, 1.544], [2.179, 6.537, 1.544], [-2.179, 2.179, 1.544], [-2.179, 6.537, 1.544], [-4.358, 2.179, 3.088], [-4.358, 6.537, 3.088], [-4.358, 10.896, 3.088], [0.0, 2.179, 3.088], [0.0, 6.537, 3.088], [-4.358, 4.358, 4.62], [-4.358, 8.716, 4.62], [0.0, 0.0, 4.62], [0.0, 4.358, 4.62], [0.0, 8.716, 4.62], [-6.537, 4.358, 6.152], [2.179, 4.358, 6.152], [2.179, 8.716, 6.152], [-2.179, 4.358, 6.152], [-2.179, 8.716, 6.152], [-2.276, 10.901, 7.672], [-6.448, 6.531, 7.671], [2.162, 6.534, 7.72], [-2.184, 2.178, 7.68], [-2.168, 6.54, 7.72], [0.063, 2.19, 9.134], [-0.073, 10.875, 9.136], [-4.326, 6.516, 9.306], [-4.398, 10.912, 9.308], [-0.003, 6.536, 9.31], [-4.416, 4.255, 10.77], [-8.662, 4.455, 10.772], [0.007, 4.286, 10.776], [-0.012, 8.781, 10.783], [-4.361, 8.713, 10.857], [-2.188, 3.643, 12.245], [2.187, 9.432, 12.249], [2.161, 4.504, 12.36], [-6.537, 4.348, 12.37], [-2.169, 8.542, 12.363], [-2.542, 10.761, 14.373], [-6.169, 6.646, 14.376], [2.667, 6.246, 14.829], [-2.664, 6.81, 14.839], [-0.446, 3.942, 14.911], [0.452, 9.124, 14.913], [-4.139, 3.794, 15.088], [-0.223, 0.554, 15.084], [0.004, 6.53, 16.211], [-4.35, 8.713, 16.265], [-2.178, 2.173, 16.588], [-6.538, 4.352, 16.768], [1.85, 4.766, 18.036], [-1.842, 8.289, 18.046], [-1.833, 4.778, 18.164], [1.835, 8.282, 18.163], [-4.002, 11.156, 18.211], [-4.714, 6.262, 18.212], [-4.758, 2.446, 18.296], [0.401, 1.899, 18.298], [-6.528, 4.354, 19.878], [0.011, 6.524, 19.754], [-4.355, 8.709, 19.858], [-2.18, 2.17, 19.77], [-2.523, 10.487, 21.531], [-0.381, 4.018, 21.489], [0.388, 9.03, 21.494], [-6.185, 6.93, 21.534], [-2.498, 6.914, 21.486], [-0.394, 0.337, 21.451], [-3.951, 4.0, 21.456], [2.511, 6.141, 21.493], [-4.346, 8.705, 23.218], [-2.166, 2.165, 23.127], [-6.536, 4.348, 23.112], [0.0, 6.52, 23.228]]}, "structure_relaxed_in_r2scan": {"lattice_angstrom": [[4.358, 8.716, 0.0], [-8.716, 4.358, 0.0], [4.354, -0.011, 42.896]], "species": ["Pb", "Pb", "Pb", "Pb", "Pb", "Pb", "Pb", "Pb", "Au", "Au", "Au", "Au", "Pb", "Pb", "Pb", "Pb", "Pb", "Pb", "Pb", "Pb", "Sb", "Sb", "Sb", "Sb", "Sb", "Al", "Al", "Al", "Al", "Al", "Sb", "Sb", "Sb", "Sb", "Sb", "Ga", "Ga", "Ga", "Ga", "Ga", "Sb", "Sb", "Sb", "Sb", "Sb", "Al", "Al", "Al", "Al", "Al", "Sb", "Sb", "Sb", "Sb", "Sb", "Ga", "Ga", "Ga", "Ga", "Ga", "Sb", "Sb", "Sb", "Sb", "Sb", "Al", "Al", "Al", "Al", "Al", "Sb", "Sb", "Sb", "Sb", "Sb", "Ga", "Ga", "Ga", "Ga", "Ga", "Sb", "Sb", "Sb", "Sb", "Sb", "Al", "Al", "Al", "Al", "Al", "Sb", "Sb", "Sb", "Sb", "Sb", "Ga", "Ga", "Ga", "Ga", "Ga", "Sb", "Sb", "Sb", "Sb", "Sb", "Pb", "Pb", "Pb", "Pb", "Pb", "Pb", "Pb", "Pb", "Au", "Au", "Au", "Au", "Pb", "Pb", "Pb", "Pb", "Pb", "Pb", "Pb", "Pb", "Au", "Au", "Au", "Au", "Pb", "Pb", "Pb", "Pb", "Pb", "Pb", "Pb", "Pb", "Au", "Au", "Au", "Au"], "cartesian_positions_angstrom": [[0.207, 6.961, -18.321], [-0.187, 1.758, -18.321], [-4.598, 11.248, -18.184], [0.26, 10.541, -18.18], [-2.596, 4.632, -18.155], [-6.102, 8.441, -18.153], [-2.591, 8.41, -18.019], [-6.108, 4.664, -18.018], [2.191, 8.714, -16.813], [0.009, 4.358, -16.624], [-2.169, 10.894, -16.21], [-4.351, 6.538, -16.238], [1.686, 6.323, -15.148], [-1.671, 2.392, -15.15], [-1.722, 6.107, -14.981], [-4.12, 9.215, -14.839], [-6.981, 6.966, -14.978], [-4.583, 3.862, -14.836], [-0.177, 9.015, -14.338], [-4.169, 12.773, -14.34], [-2.412, 8.722, -12.318], [-6.296, 4.354, -12.317], [2.184, 8.717, -12.367], [-1.459, 4.364, -12.263], [1.463, 4.354, -12.262], [-2.178, 10.896, -10.798], [-6.584, 6.527, -10.773], [-2.131, 6.548, -10.774], [-2.09, 2.149, -10.775], [2.092, 6.569, -10.774], [-4.357, 6.538, -9.269], [-4.33, 2.195, -9.268], [-4.384, 10.88, -9.268], [0.017, 2.122, -9.15], [-0.016, 6.595, -9.15], [-4.363, 4.365, -7.709], [-4.353, 8.71, -7.709], [-0.01, -0.06, -7.665], [0.0, 4.359, -7.682], [0.01, 8.778, -7.665], [-6.537, 4.358, -6.152], [2.179, 4.358, -6.152], [2.179, 8.716, -6.152], [-2.179, 4.358, -6.152], [-2.179, 8.716, -6.152], [-2.179, 10.896, -4.608], [-6.537, 6.537, -4.608], [2.179, 6.537, -4.608], [-2.179, 2.179, -4.608], [-2.179, 6.537, -4.608], [-4.358, 2.179, -3.064], [-4.358, 6.537, -3.064], [-4.358, 10.896, -3.064], [0.0, 2.179, -3.064], [0.0, 6.537, -3.064], [-4.358, 4.358, -1.532], [-4.358, 8.716, -1.532], [0.0, 0.0, -1.532], [0.0, 4.358, -1.532], [0.0, 8.716, -1.532], [-6.537, 4.358, 0.0], [2.179, 4.358, 0.0], [2.179, 8.716, 0.0], [-2.179, 4.358, 0.0], [-2.179, 8.716, 0.0], [-2.179, 10.896, 1.544], [-6.537, 6.537, 1.544], [2.179, 6.537, 1.544], [-2.179, 2.179, 1.544], [-2.179, 6.537, 1.544], [-4.358, 2.179, 3.088], [-4.358, 6.537, 3.088], [-4.358, 10.896, 3.088], [0.0, 2.179, 3.088], [0.0, 6.537, 3.088], [-4.358, 4.358, 4.62], [-4.358, 8.716, 4.62], [0.0, 0.0, 4.62], [0.0, 4.358, 4.62], [0.0, 8.716, 4.62], [-6.537, 4.358, 6.152], [2.179, 4.358, 6.152], [2.179, 8.716, 6.152], [-2.179, 4.358, 6.152], [-2.179, 8.716, 6.152], [-2.248, 10.904, 7.678], [-6.47, 6.528, 7.677], [2.17, 6.533, 7.722], [-2.18, 2.179, 7.691], [-2.171, 6.541, 7.723], [0.057, 2.197, 9.168], [-0.058, 10.873, 9.167], [-4.34, 6.501, 9.295], [-4.378, 10.928, 9.296], [-0.0, 6.536, 9.3], [-4.401, 4.259, 10.79], [-8.674, 4.453, 10.791], [0.002, 4.305, 10.79], [-0.003, 8.765, 10.791], [-4.358, 8.714, 10.806], [-2.179, 3.641, 12.276], [2.178, 9.431, 12.277], [2.19, 4.558, 12.326], [-6.537, 4.351, 12.392], [-2.189, 8.5, 12.324], [-2.476, 10.705, 14.355], [-6.234, 6.711, 14.356], [2.672, 6.292, 14.83], [-2.669, 6.77, 14.833], [-0.432, 3.899, 14.988], [0.438, 9.164, 14.988], [-4.139, 3.865, 15.168], [-0.215, 0.48, 15.17], [0.002, 6.531, 16.238], [-4.354, 8.712, 16.211], [-2.176, 2.173, 16.635], [-6.535, 4.349, 16.835], [1.88, 4.775, 18.018], [-1.87, 8.281, 18.023], [-1.894, 4.779, 18.173], [1.9, 8.28, 18.172], [-4.003, 11.133, 18.196], [-4.708, 6.285, 18.196], [-4.777, 2.367, 18.336], [0.425, 1.974, 18.337], [-6.531, 4.35, 19.885], [0.006, 6.527, 19.72], [-4.354, 8.707, 19.899], [-2.175, 2.168, 19.784], [-2.473, 10.466, 21.504], [-0.352, 4.027, 21.444], [0.362, 9.027, 21.446], [-6.234, 6.948, 21.504], [-2.496, 6.883, 21.481], [-0.411, 0.288, 21.418], [-3.934, 4.047, 21.417], [2.507, 6.172, 21.48], [-4.353, 8.707, 23.137], [-2.171, 2.168, 23.024], [-6.53, 4.347, 23.04], [0.005, 6.526, 23.208]]}}], "notes_on_the_results": {"notes": ["in cell 1 the two interfaces together are rich in the semiconductor's anions, as the search could choose among a face's endings and add atoms; a real contact with fewer to draw on could have another barrier", "the search could add or remove atoms at the chemical potentials given, as if from a reservoir, and the interface energy includes what that gained; had the two crystals been their only source, with pure elements left over or the alloy's proportions shifted, the same cells would give 0.47 J/m², or less if those elements reacted in turn", "along (001) this ordered alloy is a stack of pure planes, and the search tried only three of each face's four endings, so which parent compound's layer meets the contact, and a surplus of up to a plane, may come from that limit or from only a slight preference"]}, "run_times": ["structure search with the learned potential PET-MAD, 2 runs (141 to 142 atoms): 908 to 947 s each on 16 vCPUs (AMD EPYC).", "r²SCAN relaxation in our DFT code (141 atoms): 450 s on 16 vCPUs (Intel Xeon).", "r²SCAN single point in our DFT code (141 atoms): 613 s on 60 vCPUs (Intel Xeon)."]}